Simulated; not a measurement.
{"series": "cyclo[CCH2CH2CH(O)CHCH2CH2CH]* + O* → cyclo[CCH(O)CH2CH2CCHCH2CH2]* + OH*, on the clean faces of conductors", "what_changes": "the face", "about": "These values are gathered from the members' own records, and the series may have further members that aren't given here. A pair of members is compared in the methods that have both. The methods disagree on it if two put it in opposite orders, each by more than any stated margin, and it's otherwise too close to tell if one is within that margin. Signs are counted likewise. A percentage is null where the mean size is within the margin. Agreement between methods doesn't show that they're right.", "quantities": [{"quantity": "the reaction's energy, in eV", "methods_and_checks": ["Plane-wave PAW DFT. rev-vdW-DF2 made the structures and vibrations, from starts that learned potentials proposed, and r²SCAN+rVV10, optB88-vdW and RPBE are single points on those structures. optB88-vdW is close kin to rev-vdW-DF2, so their agreement shows little, and RPBE has no dispersion, so it binds large fragments too weakly. A star marks what is adsorbed. Each fragment is alone in its cell on a clean face, where a film that grows is crowded and rough. Energies are electronic, with no zero-point energy unless they say so. Against 9 binding energies of H, O and small molecules on Ru, Rh and Ir, derived from measurements, the mean absolute error was 0.33 eV (29% of the mean size) in rev-vdW-DF2, 0.49 (43%) in r²SCAN+rVV10, 0.33 (29%) in optB88-vdW and 0.29 (25%) in RPBE. In rev-vdW-DF2, all of them were too strong. RPBE's error is mostly that of NH₃ and two alkanes, which it binds too weakly or not at all. In rev-vdW-DF2, 7 differences between them of over 0.2 eV (0.61 on average) were 25% off, and 100% had the right sign. So rev-vdW-DF2 missed our pass mark (0.2 eV and 25%, with differences under 50% off and 85% right in sign). Trends between faces are barely tested. No measured case had a halogen, a precursor or a large ligand, or was on Mo or a compound."], "members": [{"member": "Rh(111)", "rev-vdW-DF2": -0.12, "r²SCAN+rVV10": -0.17, "optB88-vdW": -0.09, "RPBE": -0.01}, {"member": "Rh(211)", "rev-vdW-DF2": -0.44, "r²SCAN+rVV10": -0.69, "optB88-vdW": -0.32, "RPBE": 0.17}, {"member": "Ru(0001)", "rev-vdW-DF2": 0.51, "r²SCAN+rVV10": 0.65, "optB88-vdW": 0.5, "RPBE": 0.57}], "agreement": {"margin": 0.05, "all methods but RPBE": {"on_each_member's_sign": {"agree": 3, "disagree": 0}, "on_each_pair's_order": {"agree": 3, "disagree": 0}}, "all methods": {"on_each_member's_sign": {"agree": 1, "disagree": 1, "too_close_to_tell": 1}, "on_each_pair's_order": {"agree": 2, "disagree": 1}}, "r²SCAN+rVV10 against rev-vdW-DF2": {"on_each_member's_sign": {"agree": 3, "disagree": 0}, "on_each_pair's_order": {"agree": 3, "disagree": 0}, "mean_difference": -0.0533, "mean_absolute_difference_as_percent_of_the_mean_size": 41.1, "mean_absolute_difference_in_changes_between_members_as_percent_of_their_mean_size": 41.1}, "optB88-vdW against rev-vdW-DF2": {"on_each_member's_sign": {"agree": 3, "disagree": 0}, "on_each_pair's_order": {"agree": 3, "disagree": 0}, "mean_difference": 0.0467, "mean_absolute_difference_as_percent_of_the_mean_size": 15.0, "mean_absolute_difference_in_changes_between_members_as_percent_of_their_mean_size": 13.7}, "RPBE against rev-vdW-DF2": {"on_each_member's_sign": {"agree": 1, "disagree": 1, "too_close_to_tell": 1}, "on_each_pair's_order": {"agree": 2, "disagree": 1}, "mean_difference": 0.26, "mean_absolute_difference_as_percent_of_the_mean_size": 72.9, "mean_absolute_difference_in_changes_between_members_as_percent_of_their_mean_size": 57.9}}}, {"quantity": "the barrier, as the rise from the reactants to the highest of them, the top and the products, in eV", "methods_and_checks": ["Plane-wave PAW DFT. rev-vdW-DF2 made the structures and vibrations, from starts that learned potentials proposed, and r²SCAN+rVV10, optB88-vdW and RPBE are single points on those structures. optB88-vdW is close kin to rev-vdW-DF2, so their agreement shows little, and RPBE has no dispersion, so it binds large fragments too weakly. A star marks what is adsorbed. Each fragment is alone in its cell on a clean face, where a film that grows is crowded and rough. Energies are electronic, with no zero-point energy unless they say so. Against 15 barriers of small molecules on Ru, Rh, Ir and NiAl, derived from measurements (three are those of functionals that match molecular beams, one of them RPBE), the mean absolute error was 0.41 eV (46% of the mean size) in rev-vdW-DF2, 0.50 (55%) in r²SCAN+rVV10, 0.35 (39%) in optB88-vdW and 0.16 (18%) in RPBE. On average rev-vdW-DF2 put the 7 from the gas 0.56 eV (77%) too low, the 5 splittings on the surface 0.29 eV (31%) too low and the 3 recombinations 0.28 eV (22%) too high. In rev-vdW-DF2, 29 differences between them of over 0.2 eV (0.87 on average) were 58% off, and 86% had the right sign. So rev-vdW-DF2 missed our pass mark (0.2 eV and 25%, with differences under 50% off and 85% right in sign). RPBE met it. Trends between faces are barely tested. No measured case had a halogen, a precursor or a large ligand, or was on Mo or a silicide."], "members": [{"member": "Rh(111)", "rev-vdW-DF2": 1.11, "r²SCAN+rVV10": 1.21, "optB88-vdW": 1.18, "RPBE": 1.22}, {"member": "Rh(211)", "rev-vdW-DF2": 1.54, "r²SCAN+rVV10": 1.42, "optB88-vdW": 1.63, "RPBE": 1.93}, {"member": "Ru(0001)", "rev-vdW-DF2": 1.37, "r²SCAN+rVV10": 1.48, "optB88-vdW": 1.42, "RPBE": 1.45}], "agreement": {"margin": 0.05, "all methods but RPBE": {"on_each_member's_sign": {"agree": 3, "disagree": 0}, "on_each_pair's_order": {"agree": 2, "disagree": 1}}, "all methods": {"on_each_member's_sign": {"agree": 3, "disagree": 0}, "on_each_pair's_order": {"agree": 2, "disagree": 1}}, "r²SCAN+rVV10 against rev-vdW-DF2": {"on_each_member's_sign": {"agree": 3, "disagree": 0}, "on_each_pair's_order": {"agree": 2, "disagree": 1}, "mean_difference": 0.03, "mean_absolute_difference_as_percent_of_the_mean_size": 8.2, "mean_absolute_difference_in_changes_between_members_as_percent_of_their_mean_size": 53.5}, "optB88-vdW against rev-vdW-DF2": {"on_each_member's_sign": {"agree": 3, "disagree": 0}, "on_each_pair's_order": {"agree": 3, "disagree": 0}, "mean_difference": 0.07, "mean_absolute_difference_as_percent_of_the_mean_size": 5.2, "mean_absolute_difference_in_changes_between_members_as_percent_of_their_mean_size": 9.3}, "RPBE against rev-vdW-DF2": {"on_each_member's_sign": {"agree": 3, "disagree": 0}, "on_each_pair's_order": {"agree": 3, "disagree": 0}, "mean_difference": 0.193, "mean_absolute_difference_as_percent_of_the_mean_size": 14.4, "mean_absolute_difference_in_changes_between_members_as_percent_of_their_mean_size": 72.1}}}]}